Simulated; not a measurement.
{"formula": "Rh2VGe", "space_group": "Cmcm", "property": "orbital make-up of the electronic states", "method": {"name": "r²SCAN, with Löwdin's projections of the states", "program": "our DFT code", "known_error": "In our tests on 61 crystals, our DFT code and VASP agreed within 0.05 eV on a centre and 1 point on a share nine times in ten, but another choice of orbitals often changes a share by 10 to 60% of itself, and typically moves a centre by 0.1 eV, or by 0.3 for an early metal's d and 0.7 for a metal's p."}, "notes": ["Our DFT code projects the states on free atoms' orbitals, made orthogonal by Löwdin's method, and our own script averages over energy, so counts and shares are approximate.", "A shell's centre is the mean energy of the middle 80% of its filled states, over all its element's atoms, and its marks are the means around their 10% and 90% points. Its count includes its share of the bonds, so a formally empty shell has one too.", "Energies are from the Fermi level, and states are counted down to −12 eV, or −17 for V 3d, Ge 4s and Ge 4p. A shell may have gaps between its marks, so its centre is a mean and needn't be a level. Weight in a distant band can pull a mark far out, and the centre too.", "Densities of states are of both spins, and are converged to about 5%, except beside narrow peaks and in dips. Those at the Fermi level are averaged over about 0.1 eV, so beside a steep edge they take in its tail.", "The rest of the states lies in shells that aren't named, such as most elements' outer s, or in no orbital, as between the atoms. Most metals' empty p shells aren't projected on, so their neighbours' counts and shares take in part of that weight.", "The remaining notes are on the crystal's structure and ground state.", "r²SCAN can give a metal moments that are too large, or that the real one lacks, and can choose the wrong order."], "values": {"filled_shells": {"Rh 4d": {"electrons_per_atom": 8.3, "centre_eV": -3.13, "lower_mark_eV": -5.2, "upper_mark_eV": -1.2}, "V 3d": {"electrons_per_atom": 3.7, "centre_eV": -2.11, "lower_mark_eV": -4.7, "upper_mark_eV": -0.4}, "Ge 4s": {"electrons_per_atom": 1.4, "centre_eV": -9.71, "lower_mark_eV": -11.6, "upper_mark_eV": -3.4}, "Ge 4p": {"electrons_per_atom": 2.8, "centre_eV": -4.5, "lower_mark_eV": -7.3, "upper_mark_eV": -1.3}}, "states_at_the_fermi_level_per_eV_per_atom": 0.62, "mean_states_per_eV_per_atom_in_ranges_from_the_fermi_level": {"−1.5 to 0 eV": 0.8, "−0.3 to 0 eV": 0.52, "0 to 0.3 eV": 0.53, "0 to 1.5 eV": 0.86}, "shares_at_the_fermi_level_percent": {"V 3d": 48, "Rh 4d": 38, "Ge 4p": 7, "Ge 4s": 1, "the rest": 6}, "states_at_the_fermi_level_per_eV_per_atom_of_its_element": {"Rh 4d": 0.48, "V 3d": 1.2, "Ge 4s": 0.031, "Ge 4p": 0.16}}, "structure": {"cell": {"a": 2.87, "b": 10.916, "c": 7.164}, "sites": [["Rh", "8f", 0, 0.1236, 0.0475], ["V", "4c", 0, 0.473, 0.25], ["Ge", "4c", 0, 0.7584, 0.25]], "relaxed_in": "r²SCAN", "starting_structure": "a calculated one from the Alexandria database"}, "ground_state": {"method": "r²SCAN", "program": "our DFT code", "energy_above_hull_meV_per_atom": 31, "magnetic_order": "antiferromagnetic"}, "notes_on_the_results": {"notes": ["Within 1.5 eV of the Fermi level the density of states, per eV and atom and averaged over about 0.1 eV, is highest (1.21) at −1.35 eV. Within 1.5 eV of the Fermi level it is lowest (0.41) at +0.30 eV.", "The remaining notes are on the crystal's structure and ground state.", "The crystal lies 31 meV per atom above another structure of this formula, one built by analogy in space group I4/mmm."]}, "run_times": {"this_property": ["Our DFT code, r²SCAN single point with density of states (16 atoms, 240 k-points, 1,242-point k-mesh for the density of states, spin-polarised): 2.4 min on 16 vCPUs (Intel Xeon)."]}}